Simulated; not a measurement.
{"formula": "MgMn3Ru3As4", "space_group": "P-6m2", "property": "surface energy and work function", "of": {"face": "(1 0 -1 1)", "terminations": ["Ru, with 3 As at 0.72 Å beneath it as cut", "Mg, with Mn at 0.25 Å beneath it as cut"]}, "method": {"name": "r²SCAN on a slab", "program": "dft", "known_error": "In our r²SCAN tests on four faces of Fe and Ni, work functions were 0.25 to 1.0 eV too low, and Fe's mean surface energy matched measurement; other magnets' are untested."}, "notes": ["The slab was started in the crystal's magnetic order, and no other was tried at the face.", "The surface stress is rough: in our test on one face of a metal, it went from 0.8 to 1.9 N/m with the mesh and the thickness.", "The moments are sizes, for each element's outermost atoms, however deep those lie. Each is within a sphere whose radius is about 0.4 of its atom's shortest bond, so a change in that bond at the face changes the value by that alone.", "The cut breaks 12.9 Mn–As (2.57 to 2.65 Å), 11.1 Mn–Ru (2.93 Å), 5.5 Mg–As (2.87 Å), 5.5 Mg–Ru (3.13 Å), 5.5 Ru–As (2.46 Å) and 3.7 Ru–Ru (2.93 Å) bonds per nm², for the two new faces together.", "The slab's two sides differ, so its energy and stress are their means, and any pair of numbers is in the order of the terminations.", "The slab is bare and stoichiometric. A learned potential (PET-OMat) chose its cut and starting positions, from which r²SCAN relaxed it, with its middle held. A reconstruction may have been missed, and no other thickness was tried.", "The remaining notes are on the crystal's structure and ground state.", "r²SCAN can give a metal moments that are too large, or that the real one lacks, and can choose the wrong order."], "structure": {"cell": {"a": 7.388, "c": 3.571}, "sites": [["Mg", "1a", 0, 0, 0], ["Mn", "3j", 0.5408, 0.4592, 0], ["Ru", "3k", 0.2012, 0.7988, 0.5], ["As", "1c", "1/3", "2/3", 0], ["As", "3k", 0.8245, 0.1755, 0.5]], "relaxed_in": "r²SCAN", "starting_structure": "a calculated one from the Open Quantum Materials Database", "slab": {"atoms": 44, "thickness_A": 12.5, "surface_cell": {"a": 7.39, "b": 8.21, "gamma": 63.2}}}, "values": {"mean_surface_energy_J_per_m2": 1.15, "work_function_eV": [4.7, 3.69], "mean_tensile_surface_stress_averaged_over_directions_N_per_m": -0.1, "outer_atoms_move_out_from_slab_middle_A": [{"Ru": -0.49}, {"Mg": -0.36}], "moment_within_spheres_of_topmost_atoms_μB": [{"Mn": 3.79}, {"Mn": 4.18}], "their_moment_within_spheres_in_the_crystal_μB": [{"Mn": 3.52}, {"Mn": 3.52}]}, "ground_state": {"method": "r²SCAN", "program": "dft", "energy_above_hull_meV_per_atom": 59, "magnetic_order": "ferromagnetic"}, "notes_on_the_results": {"notes": ["Another cut of this face gives 1.15 J/m², as the mean of its two sides."]}, "run_times": {"this_property": ["The learned potential PET-OMat, first guess at the structure, which DFT may not use (11 atoms): 11 s on 4 vCPUs (AMD EPYC).", "The learned potential PET-OMat, screening and relaxations of candidate slabs, 4 runs (at most 96 atoms): from 95 s (1 face) to 6.0 min (9 faces) on 16 vCPUs (AMD EPYC), summing to 12 min.", "r²SCAN relaxation in a fixed cell, 4 runs (spin-polarised, cell with vacuum): from 1.8 min (22 atoms, 55 k-points, 7 steps) to 20 min (44 atoms, 25 k-points, 10 steps) on 16 vCPUs (Intel Xeon), summing to 38 min.", "r²SCAN single point, 7 runs (spin-polarised): from 56 s (11 atoms, 1,344 k-points) to 8.4 min (44 atoms, 64 k-points, cell with vacuum) on 16 vCPUs, summing to 18 min.", "Together these used 18 vCPU-hours.", "These runs were for 4 cuts of its faces together."]}}